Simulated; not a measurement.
{"series": "Loss of NMe2 from Ta(NMe2)Z4 as a radical, in the gas", "what_changes": "the ligand Z, which stays", "about": "These values are gathered from the members' own records, and the series may have further members that aren't given here. A pair of members is compared in the methods that have both. The methods disagree on it if two put it in opposite orders, each by more than any stated margin, and it's otherwise too close to tell if one is within that margin. Signs are counted likewise. A percentage is null where the mean size is within the margin. Agreement between methods doesn't show that they're right.", "quantities": [{"quantity": "the reaction's enthalpy at 298 K, in kJ/mol", "methods_and_checks": ["Single points, in Gaussian bases, on PBE0-D3(BJ) structures, with shared vibrational and spin–orbit terms. CCSD(T) is in a triple-zeta basis, with MP2's correction to quadruple zeta. A member may never have been made. The check that follows covers only the members that are marked as within it. On 30 measured transition metals' bond enthalpies (nearly all to F, Cl or methyl, and none of them to Zr or Hf), ωB97M-V is off by a mean of 18 kJ/mol (4.8%), and passes the marks that were set beforehand."], "members": [{"member": "TaF4(NMe2) (Z = F)", "ωB97M-V": 352.5, "PBE0-D3(BJ)": 343.3, "r²SCAN-D4": 340.5, "ωB97M(2)": 368.3, "CCSD(T)": 369.1}, {"member": "TaCl4(NMe2) (Z = Cl)", "ωB97M-V": 296.7, "PBE0-D3(BJ)": 296.9, "r²SCAN-D4": 294.1, "ωB97M(2)": 320.0, "CCSD(T)": 317.3}, {"member": "Ta(NMe2)5 (Z = NMe2, dimethylamido)", "ωB97M-V": 277.1, "PBE0-D3(BJ)": 266.2, "r²SCAN-D4": 273.4, "ωB97M(2)": 298.1}], "agreement": {"margin": 4.0, "all methods": {"on_each_member's_sign": {"agree": 3, "disagree": 0}, "on_each_pair's_order": {"agree": 3, "disagree": 0}}, "PBE0-D3(BJ) against ωB97M-V": {"on_each_member's_sign": {"agree": 3, "disagree": 0}, "on_each_pair's_order": {"agree": 3, "disagree": 0}, "mean_difference": -6.63, "mean_absolute_difference_as_percent_of_the_mean_size": 2.2, "mean_absolute_difference_in_changes_between_members_as_percent_of_their_mean_size": 14.7}, "r²SCAN-D4 against ωB97M-V": {"on_each_member's_sign": {"agree": 3, "disagree": 0}, "on_each_pair's_order": {"agree": 3, "disagree": 0}, "mean_difference": -6.1, "mean_absolute_difference_as_percent_of_the_mean_size": 2.0, "mean_absolute_difference_in_changes_between_members_as_percent_of_their_mean_size": 12.5}, "ωB97M(2) against ωB97M-V": {"on_each_member's_sign": {"agree": 3, "disagree": 0}, "on_each_pair's_order": {"agree": 3, "disagree": 0}, "mean_difference": 20.0, "mean_absolute_difference_as_percent_of_the_mean_size": 6.5, "mean_absolute_difference_in_changes_between_members_as_percent_of_their_mean_size": 9.9}, "CCSD(T) against ωB97M-V": {"on_each_member's_sign": {"agree": 2, "disagree": 0}, "on_each_pair's_order": {"agree": 1, "disagree": 0}, "mean_difference": 18.6, "mean_absolute_difference_as_percent_of_the_mean_size": 5.7, "mean_absolute_difference_in_changes_between_members_as_percent_of_their_mean_size": 7.2}}}, {"quantity": "the length of the bond that breaks, in Å", "methods_and_checks": ["Relaxed in PBE0-D3(BJ), in the DFT code. On 33 measured gas-phase bond lengths, PBE0-D3(BJ) is off by a mean of 0.009 Å (0.5%), and passes the marks that were set beforehand."], "members": [{"member": "TaF4(NMe2) (Z = F)", "PBE0-D3(BJ)": 1.937}, {"member": "TaCl4(NMe2) (Z = Cl)", "PBE0-D3(BJ)": 1.899}, {"member": "Ta(NMe2)5 (Z = NMe2, dimethylamido)", "PBE0-D3(BJ)": 2.039}]}]}